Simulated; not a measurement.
{"formula": "LiCrCl4", "space_group": "Imma", "property": "band gap", "method": {"name": "HSE06, without phonons or spin–orbit coupling", "program": "dft", "known_error": "In our tests on 44 magnetic insulators of 3d metals, HSE06 missed the measured gap, mostly an edge of absorption, by 0.7 eV on average, and was usually too wide."}, "notes": ["Whether the gap is direct is judged in the zone of the magnetic cell, which is twice as large as the crystal's primitive cell and folds its bands.", "Excitations within a partly filled d shell can absorb light far below this gap.", "The remaining notes are on the crystal's structure and ground state.", "r²SCAN+U can choose the wrong magnetic order, or give one to a crystal that really has none."], "values": {"band_gap_eV": 3.1, "gap_type": "indirect", "least_direct_gap_eV": 3.51, "sizes_of_the_largest_moments_within_atomic_spheres_μB": {"Cr": 2.76}}, "structure": {"cell": {"a": 6.999, "b": 7.249, "c": 10.207}, "sites": [["Li", "4a", 0, 0, 0], ["Cr", "4c", 0.25, 0.25, 0.25], ["Cl", "8h", 0, 0.025, 0.253], ["Cl", "8i", 0.2438, 0.25, 0.022]], "relaxed_in": "r²SCAN+U (U = 1 eV on Cr)", "starting_structure": "a calculated one from the Alexandria database"}, "ground_state": {"method": "r²SCAN+U", "program": "dft", "energy_above_hull_meV_per_atom": 28, "band_gap_eV": 1.92, "magnetic_order": "antiferromagnetic"}, "run_times": {"this_property": ["HSE06 single point with band energies (24 atoms, 18 k-points, bands at 6 k-points, spin-polarised): 44 s on 16 vCPUs (AMD EPYC)."]}}